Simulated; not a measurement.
{"material": "amorphous SiO₂/largely crystalline HfO₂ with an oxide layer of 50% B and 50% Sc", "family": "dipole layers between amorphous silica and largely crystalline hafnia", "design": {"dopant": "B", "codopant": "Sc", "share": 50}, "added_cations_1e14_per_cm2": {"B": 3.63, "Sc": 3.63}, "method": "Learned potentials made this structure. NEP89 quenched the two films, and PET-MAD relaxed them, and then, with every mass set to 25 u, melted the middle of the stack at 5000 K, held it at 3200 K for 4.5 ps, cooled it to 1400 K in 9 ps and then to 100 K, and relaxed it. r²SCAN at 500 eV (PAW, Γ point, dipole correction) then relaxed it for up to 12 steps, towards 0.12 eV/Å. Atoms tagged 0 stayed where the potentials put them, and those tagged 2 moved as one body. The undoped stacks' and crystalline oxides' values were calculated beforehand in the DFT code, with the same PAW files. A threshold shift is the vacuum step of a blank, which is the same stack with a layer of HfO₂, less this stack's.", "check_against_measurements": "This method missed its check: for six elements, differences between mean shifts were 0.32 V off, where 0.25 was allowed and predicting no change gives 0.44. That supports a large change's direction, and not its size. The other quantities are unchecked. No measured shift was compared for B. Measured with Sc alone, in other stacks: −0.05 V for a whole film of its oxide, with fixed charge taken out (Adachi et al., ECS Transactions 11(4), 157, 2007).", "limits": "There is no silicon channel, gate metal or fixed charge, and the layer was put at the interface by hand. The potentials have no explicit long-range electrostatics. PET-MAD's energies favour large dipoles more than r²SCAN's do, so it probably exaggerates differences between layers. The slab's free faces can set its gap. The melt's height is fixed by an assumed volume for each oxide, which the added thickness mostly repeats.", "note": "This is one small glass. Its step scatters from glass to glass by 0.6 to 1.2 V, depending on the layer, so only the mean of many is a prediction. A state's shares are as the DFT code divides it among the atoms, and another division would give other shares.", "zero_of_the_shifts": "The blank only adds HfO₂ to HfO₂, which should shift nothing, yet its vacuum step lies 0.26 ± 0.05 V from that of the stack with no layer, for an unknown cause. So the zero of these shifts is unsure by about that much, and those from the blank were mostly more negative than the measured ones. This layer's mean shift is negative from the blank and positive from the stack with no layer, so the calculation doesn't show which way it moves a threshold.", "threshold_shift_of_all_cells_V": {"mean": -0.208, "standard_error": 0.075, "cells": 126, "mean_from_the_stack_with_no_layer": 0.061}, "r2SCAN": {"vacuum_step_hafnia_less_silica_eV": -1.215, "slab_gap_eV": 4.406, "highest_filled_state_shares": {"Si": 0.0, "O": 0.95, "Hf": 0.04, "Sc": 0.0, "B": 0.0}, "lowest_empty_state_shares": {"Si": 0.0, "O": 0.4, "Hf": 0.57, "Sc": 0.02, "B": 0.0}, "threshold_shift_V": -0.697, "largest_force_left_eV_per_angstrom": 0.108, "dopants": {"B": {"effective_coordination_number": 2.98, "oxygen_bond_angstrom": 1.371, "share_of_its_oxygens_on_Si": 0.18, "share_of_its_oxygens_on_Hf": 0.64}, "Sc": {"effective_coordination_number": 4.92, "oxygen_bond_angstrom": 2.078, "share_of_its_oxygens_on_Si": 0.39, "share_of_its_oxygens_on_Hf": 0.56}}, "Si_O_Si_bridges": 44, "oxygens_on_one_Si": 8, "O_O_bonds": 0}, "structure_from_the_learned_potentials": {"cell_angstrom": [10.5, 10.5, 29.0], "elements": "Si Si O O O O Si Si O Si Si Si O O Si O O O O O Si Si Si O Si Si O O Si Si O Si O O O O O Si Si O O O O O O O O O O O Si O Si O O O Si O O O Si O O O O O O O O Si Si O O O O O O O O Hf Hf O Hf Hf O O Hf O O Hf Hf O O O Hf O O O O O O O Hf O O Hf Hf Hf Hf O O Hf Hf O O O Hf Hf O O O O O O Hf O O Hf Hf O O O O Hf O O Hf O O O Hf O Hf O O O O Sc B Sc O O O O O O Sc O B B O O Sc B", "tags": "01010001011101111101010101100000111011110001101110110101101000011001101012222211222222211221121212121111111222211221222111212212121221111122111111111111111111111111", "positions_angstrom": [[0.085, 1.847, 6.439], [1.058, 8.145, 9.452], [5.733, 1.923, 9.101], [1.7, 3.374, 11.631], [9.48, 2.924, 5.807], [9.494, 8.159, 6.378], [8.336, 3.964, 6.434], [0.992, 9.965, 11.95], [6.788, 7.422, 6.149], [3.291, 3.153, 11.556], [6.907, 1.927, 10.159], [3.508, 0.697, 13.206], [6.843, 3.628, 5.86], [3.355, 6.447, 11.888], [4.78, 7.08, 11.361], [3.971, 4.104, 12.666], [5.938, 5.845, 11.51], [10.183, 9.295, 12.649], [8.656, 5.58, 6.33], [8.271, 7.33, 13.189], [0.212, 9.227, 6.73], [0.324, 2.555, 11.549], [4.4, 2.756, 8.706], [7.745, 4.504, 12.767], [8.275, 7.118, 6.81], [8.788, 7.184, 9.896], [1.451, 9.023, 10.731], [4.267, 8.167, 5.367], [3.259, 9.254, 6.118], [3.869, 7.798, 8.486], [1.657, 8.867, 6.006], [5.261, 3.991, 6.121], [6.527, 4.543, 14.889], [8.327, 5.737, 10.464], [4.507, 6.34, 14.173], [4.216, 2.88, 5.496], [9.572, 8.36, 15.646], [6.561, 0.599, 12.922], [7.246, 4.884, 11.26], [3.735, 3.405, 10.017], [1.594, 2.156, 5.89], [10.28, 0.24, 6.243], [2.362, 7.375, 8.914], [4.723, 7.722, 9.872], [0.616, 0.96, 11.399], [8.092, 7.309, 8.431], [8.311, 1.556, 9.462], [3.686, 1.62, 11.89], [6.829, 2.033, 13.66], [3.715, 9.208, 7.688], [7.407, 3.501, 14.084], [8.415, 8.443, 10.853], [5.203, 6.975, 6.046], [6.916, 3.483, 10.608], [8.313, 3.641, 8.015], [7.676, 9.937, 13.101], [8.631, 8.715, 12.483], [0.012, 2.103, 8.04], [10.398, 7.066, 9.752], [4.516, 6.73, 7.486], [3.172, 1.799, 6.166], [5.078, 5.465, 5.421], [3.427, 1.845, 7.778], [2.132, 5.259, 14.236], [9.997, 3.234, 10.311], [3.462, 0.288, 5.61], [4.916, 3.97, 7.733], [2.379, 10.04, 12.86], [6.538, 0.921, 11.345], [9.313, 2.744, 8.908], [3.398, 5.521, 13.297], [0.502, 9.185, 8.348], [2.858, 3.05, 16.678], [4.337, 4.378, 21.82], [1.861, 2.623, 23.578], [4.67, 6.128, 23.632], [9.919, 2.621, 23.632], [1.861, 6.126, 23.578], [2.99, 9.704, 19.967], [9.372, 5.888, 18.203], [3.227, 9.625, 22.105], [7.11, 9.627, 23.576], [5.815, 7.874, 23.206], [0.563, 4.37, 23.207], [4.337, 0.876, 21.821], [1.809, 7.876, 21.619], [0.562, 7.872, 23.206], [2.964, 6.051, 20.04], [7.848, 1.282, 17.79], [0.565, 0.871, 23.208], [8.478, 9.624, 22.104], [0.599, 2.902, 15.145], [5.962, 8.46, 17.627], [9.589, 0.873, 21.82], [1.769, 1.454, 16.059], [7.06, 7.872, 21.619], [8.236, 2.52, 20.017], [1.861, 9.623, 23.578], [0.539, 9.528, 19.28], [7.111, 6.127, 23.579], [5.691, 2.542, 19.658], [1.45, 7.734, 15.691], [6.666, 4.424, 19.496], [7.133, 0.018, 15.921], [5.572, 9.744, 19.687], [1.679, 7.962, 19.573], [1.577, 4.446, 19.453], [3.226, 6.128, 22.105], [5.812, 0.874, 23.207], [4.669, 9.624, 23.632], [7.107, 2.623, 23.576], [4.26, 9.584, 18.157], [7.685, 8.624, 16.234], [9.92, 6.122, 23.63], [1.81, 4.375, 21.622], [2.471, 5.209, 17.766], [8.476, 2.621, 22.106], [8.477, 6.122, 22.104], [4.667, 2.628, 23.633], [8.112, 9.669, 19.975], [2.97, 2.807, 19.694], [0.417, 2.578, 19.842], [9.587, 4.37, 21.821], [8.109, 4.284, 18.073], [3.227, 2.627, 22.104], [7.059, 0.874, 21.62], [0.37, 1.327, 17.651], [5.812, 4.376, 23.208], [9.483, 2.602, 18.392], [7.057, 4.376, 21.622], [8.22, 6.103, 19.967], [1.81, 0.877, 21.62], [9.588, 7.873, 21.818], [6.984, 7.985, 19.46], [8.318, 7.6, 17.885], [5.165, 4.37, 18.006], [6.848, 0.849, 19.622], [2.962, 0.724, 17.867], [4.338, 7.876, 21.818], [9.919, 9.622, 23.631], [1.48, 0.776, 19.403], [0.427, 6.31, 19.42], [4.22, 2.612, 18.105], [5.749, 6.303, 19.559], [3.131, 7.929, 18.15], [10.036, 2.733, 12.956], [3.475, 9.04, 15.757], [4.133, 6.145, 18.34], [6.85, 0.798, 16.963], [6.629, 6.23, 13.754], [8.809, 3.226, 14.888], [0.151, 4.192, 17.889], [1.332, 10.072, 15.693], [5.549, 0.931, 17.497], [6.426, 7.769, 15.058], [5.352, 8.122, 12.42], [1.532, 4.726, 16.046], [5.05, 0.048, 13.443], [0.089, 7.495, 15.853], [10.013, 2.945, 14.307], [3.068, 1.455, 14.512], [10.35, 6.214, 16.349], [4.716, 8.4, 14.298], [2.08, 8.968, 15.7]]}, "structure_after_r2SCAN": {"cell_angstrom": [10.5, 10.5, 29.0], "elements": "Si Si O O O O Si Si O Si Si Si O O Si O O O O O Si Si Si O Si Si O O Si Si O Si O O O O O Si Si O O O O O O O O O O O Si O Si O O O Si O O O Si O O O O O O O O Si Si O O O O O O O O Hf Hf O Hf Hf O O Hf O O Hf Hf O O O Hf O O O O O O O Hf O O Hf Hf Hf Hf O O Hf Hf O O O Hf Hf O O O O O O Hf O O Hf Hf O O O O Hf O O Hf O O O Hf O Hf O O O O Sc B Sc O O O O O O Sc O B B O O Sc B", "tags": "01010001011101111101010101100000111011110001101110110101101000011001101012222211222222211221121212121111111222211221222111212212121221111122111111111111111111111111", "positions_angstrom": [[0.085, 1.847, 6.439], [1.078, 8.18, 9.47], [5.733, 1.923, 9.101], [1.691, 3.454, 11.605], [9.48, 2.924, 5.807], [9.494, 8.159, 6.378], [8.336, 3.964, 6.434], [0.987, 10.064, 11.912], [6.788, 7.422, 6.149], [3.281, 3.256, 11.529], [6.908, 1.969, 10.157], [3.506, 0.839, 13.202], [6.843, 3.628, 5.86], [3.415, 6.639, 11.826], [4.872, 7.198, 11.313], [3.926, 4.255, 12.619], [5.947, 5.922, 11.473], [10.165, 9.393, 12.582], [8.656, 5.58, 6.33], [8.293, 7.424, 13.241], [0.212, 9.227, 6.73], [0.316, 2.639, 11.526], [4.4, 2.756, 8.706], [7.729, 4.613, 12.779], [8.275, 7.118, 6.81], [8.78, 7.227, 9.908], [1.491, 9.1, 10.724], [4.267, 8.167, 5.367], [3.259, 9.254, 6.118], [3.869, 7.798, 8.486], [1.657, 8.867, 6.006], [5.261, 3.991, 6.121], [6.525, 4.606, 14.916], [8.342, 5.776, 10.476], [4.569, 6.454, 14.103], [4.216, 2.88, 5.496], [9.484, 8.936, 15.379], [6.558, 0.694, 12.91], [7.239, 4.944, 11.261], [3.733, 3.462, 9.988], [1.594, 2.156, 5.89], [10.28, 0.24, 6.243], [2.362, 7.375, 8.914], [4.78, 7.808, 9.822], [0.592, 1.046, 11.353], [8.092, 7.309, 8.431], [8.314, 1.572, 9.475], [3.709, 1.736, 11.873], [6.825, 2.151, 13.594], [3.715, 9.208, 7.688], [7.404, 3.595, 14.066], [8.364, 8.478, 10.871], [5.203, 6.975, 6.046], [6.916, 3.521, 10.634], [8.313, 3.641, 8.015], [7.658, 10.014, 13.169], [8.621, 8.794, 12.488], [0.012, 2.103, 8.04], [10.397, 7.136, 9.814], [4.516, 6.73, 7.486], [3.172, 1.799, 6.166], [5.078, 5.465, 5.421], [3.427, 1.845, 7.778], [2.105, 5.634, 14.102], [9.986, 3.295, 10.285], [3.462, 0.288, 5.61], [4.916, 3.97, 7.733], [2.34, 10.214, 12.865], [6.561, 0.94, 11.33], [9.313, 2.744, 8.908], [3.417, 5.707, 13.208], [0.502, 9.185, 8.348], [2.917, 3.689, 16.474], [4.41, 5.182, 21.703], [1.934, 3.427, 23.461], [4.743, 6.932, 23.515], [9.993, 3.425, 23.515], [1.934, 6.93, 23.462], [3.072, 10.477, 19.869], [9.432, 6.647, 18.059], [3.3, 10.429, 21.988], [7.183, 10.431, 23.459], [5.888, 8.678, 23.089], [0.636, 5.174, 23.09], [4.41, 1.68, 21.704], [1.883, 8.68, 21.502], [0.636, 8.676, 23.089], [3.017, 6.844, 19.913], [7.913, 2.028, 17.65], [0.639, 1.675, 23.091], [8.551, 10.428, 21.988], [0.64, 3.346, 15.041], [5.945, 9.139, 17.544], [9.663, 1.676, 21.703], [1.865, 1.987, 16.014], [7.133, 8.676, 21.502], [8.307, 3.288, 19.895], [1.934, 10.427, 23.461], [0.591, 10.345, 19.294], [7.184, 6.931, 23.462], [5.754, 3.314, 19.513], [1.346, 8.297, 15.273], [6.727, 5.204, 19.376], [7.186, 0.613, 15.87], [5.659, 10.505, 19.616], [1.715, 8.761, 19.465], [1.653, 5.224, 19.333], [3.299, 6.931, 21.988], [5.886, 1.678, 23.09], [4.742, 10.428, 23.515], [7.181, 3.427, 23.46], [4.335, 10.348, 18.128], [7.62, 9.183, 16.035], [9.994, 6.926, 23.513], [1.883, 5.178, 21.505], [2.58, 5.884, 17.626], [8.55, 3.425, 21.989], [8.55, 6.926, 21.988], [4.74, 3.432, 23.516], [8.182, 10.451, 19.848], [3.045, 3.602, 19.546], [0.477, 3.374, 19.747], [9.66, 5.174, 21.704], [8.176, 5.047, 17.964], [3.3, 3.431, 21.988], [7.133, 1.678, 21.504], [0.457, 2.054, 17.596], [5.885, 5.18, 23.091], [9.552, 3.343, 18.273], [7.13, 5.18, 21.505], [8.295, 6.903, 19.839], [1.883, 1.681, 21.503], [9.661, 8.677, 21.701], [7.059, 8.75, 19.343], [8.345, 8.339, 17.723], [5.236, 5.163, 17.887], [6.928, 1.627, 19.505], [3.065, 1.484, 17.803], [4.412, 8.68, 21.701], [9.993, 10.426, 23.514], [1.555, 1.572, 19.331], [0.504, 7.101, 19.236], [4.297, 3.406, 17.953], [5.806, 7.07, 19.47], [3.15, 8.717, 18.032], [10.03, 2.836, 12.93], [3.454, 9.381, 15.449], [4.197, 6.942, 18.226], [6.924, 1.463, 16.866], [6.67, 6.357, 13.858], [8.817, 3.357, 14.859], [0.223, 4.93, 17.769], [1.448, 10.547, 15.962], [5.62, 1.638, 17.389], [6.389, 8.01, 15.081], [5.455, 8.257, 12.347], [1.554, 5.277, 15.958], [5.044, 0.172, 13.427], [0.01, 8.077, 15.561], [10.033, 3.182, 14.256], [3.095, 1.697, 14.458], [10.304, 6.84, 16.163], [4.694, 8.535, 14.179], [2.083, 9.436, 15.552]]}, "run_times": ["melt and quench of 2 cells with the learned potential PET-MAD, 64 runs (164 atoms): 2,344 to 6,112 s each on 4 vCPUs (AMD EPYC, Intel Xeon).", "r²SCAN relaxation, 128 runs (164 atoms): 100 to 1,274 s each on 16 vCPUs (AMD EPYC, Intel Xeon).", "HSE06 single point, 4 runs (164 atoms): 484 to 896 s each on 16 vCPUs (AMD EPYC, Intel Xeon)."]}